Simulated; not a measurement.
{"material": "amorphous In₃₅Sn₃₅Ge₃₀ oxide", "nominal_atomic_percent": {"Ge": 10.62, "In": 12.39, "O": 64.6, "Sn": 12.39}, "how_its_cells_were_made": "The learned potential PET-MAD-S 1.6 cooled 6 melts of about 97 atoms (starting temperature 3500 to 4000 K) at 78 to 88 K/ps, with its pressure corrected to DFT's, to 45% of their starting temperature, and then to 300 K in a few ps. VASP, in r²SCAN+rVV10 without spin, then relaxed each glass's atoms and volume at 0 K. Springs kept the hot anions from pairing. So fast a quench leaves more disorder than a real glass has, and the composition may really crystallise or unmix.", "cell": "Number 1 of 6. One cell's values scatter about the glass's.", "atoms_in_the_cell": {"Ge": 11, "In": 12, "O": 64, "Sn": 12}, "structure": {"method": "A learned potential's quench, last relaxed in r²SCAN+rVV10 by our DFT code.", "cubic_cell_side_angstrom": 10.741, "positions_angstrom": {"Ge": [[9.29, 3.86, 4.24], [7.65, 5.57, 8.3], [4.93, 7.74, 4.65], [10.16, 3.32, 7.41], [0.49, 7.22, 1.1], [3.34, 9.23, 10.2], [4.42, 1.46, 9.24], [6.3, 2.21, 3.92], [7.63, 1.63, 1.18], [4.94, 7.57, 7.95], [2.51, 3.72, 7.89]], "In": [[10.44, 10.24, 1.49], [6.65, 10.55, 6.42], [0.93, 1.85, 10.16], [2.72, 5.67, 5.4], [6.6, 9.8, 9.51], [6.23, 6.77, 0.19], [3.22, 7.66, 2.1], [10.24, 6.32, 6.65], [9.32, 4.78, 0.5], [9.38, 8.21, 9.27], [1.57, 2.47, 5.07], [3.92, 3.85, 0.32]], "O": [[2.92, 3.11, 2.06], [4.75, 0.43, 2.73], [1.54, 5.41, 7.35], [2.48, 0.97, 3.93], [4.65, 10.6, 9.87], [10.56, 0.4, 9.34], [7.62, 8.22, 10.39], [4.6, 6.96, 6.2], [9.14, 1.11, 1.93], [0.91, 3.23, 8.52], [3.13, 1.82, 10.6], [6.19, 1.04, 8.25], [9.73, 7.4, 4.82], [5.46, 1.29, 5.31], [5.94, 6.3, 8.64], [7.7, 5.29, 10.07], [6.39, 6.9, 4.1], [0.43, 3.66, 0.4], [1.06, 1.01, 1.36], [0.06, 6.25, 10.29], [6.88, 0.1, 0.72], [0.44, 7.75, 8.12], [4.75, 5.49, 1.19], [0.25, 1.84, 6.6], [1.51, 4.41, 4.15], [10.14, 4.29, 5.85], [8.14, 8.85, 2.73], [8.87, 2.14, 7.84], [1.63, 7.54, 5.62], [8.44, 9.87, 8.3], [2.35, 7.63, 10.72], [5.89, 9.02, 7.61], [3.37, 2.12, 8.03], [1.73, 5.97, 1.72], [7.27, 5.81, 1.88], [5.43, 2.8, 9.95], [9.82, 4.14, 2.53], [3.42, 10.13, 6.44], [4.78, 8.16, 9.83], [10.44, 2.35, 4.09], [3.98, 6.28, 3.75], [3.03, 4.74, 9.33], [5.33, 8.15, 1.79], [3.05, 9.76, 1.13], [6.58, 2.68, 2.13], [1.1, 8.31, 2.54], [9.51, 4.77, 8.26], [2.98, 3.7, 6.18], [9.73, 6.59, 1.81], [10.49, 10.28, 3.6], [8.22, 2.59, 10.57], [5.8, 9.38, 4.73], [8.46, 7.0, 7.63], [2.24, 9.9, 9.02], [8.62, 0.11, 5.84], [6.94, 4.14, 7.54], [7.98, 2.61, 4.57], [3.12, 7.49, 8.06], [0.41, 9.81, 6.29], [8.19, 5.23, 4.36], [5.31, 3.68, 4.1], [7.16, 0.55, 3.5], [3.53, 8.74, 3.97], [10.54, 8.7, 0.24]], "Sn": [[8.37, 6.93, 3.28], [5.72, 5.25, 3.02], [1.99, 9.01, 7.25], [9.88, 0.3, 7.48], [1.73, 6.4, 9.15], [7.19, 2.71, 8.84], [0.46, 8.67, 4.46], [4.03, 10.65, 4.65], [6.37, 9.73, 2.45], [1.12, 4.12, 2.23], [2.98, 0.98, 1.84], [9.09, 0.87, 4.05]]}}, "density": {"method": "The volume that VASP's r²SCAN+rVV10 gave after the learned potential's quench.", "known_error": "It was 4% from the measured density (root mean square) in 45 oxide glasses and dense films.", "g_per_cm3": 6.2}, "thermal_conductivity": {"method": "Calculated by the harmonic theory of Allen and Feldman, in r²SCAN+rVV10 without spin, by our plane-wave PAW DFT code. That relaxed the cell's atoms again at its volume, to 0.003 eV/Å, and found its force constants by perturbation theory, at 500 eV and Γ. They were interpolated to 4×4×4 wavevectors, with the long-ranged forces of the Born charges. A mode's diffusivity sums its couplings to the others by the heat flux, and we gave that sum's delta function a Gaussian's standard deviation of 1.1 meV, which is four spacings of the lower half of the modes. The modes have Bose–Einstein statistics, and the structure is frozen at every temperature. Anharmonicity, the long free paths of sound waves, any electrons' heat and a film's interfaces are left out.", "known_error": "It usually reads low, and it failed its check on films. For about 55 bulk oxide glasses at room temperature, it gave a median 0.8 of the measured value, and 0.65 to 1.1 for eight in ten. About a quarter of those were measured as diffusivities, which we multiplied by our own heat capacities. For 19 oxide and nitride films the median was 0.8 too, but that range was 0.5 to 1.6, and it predicted the changes between one laboratory's films no better than assuming none. In–Zn and In–Ga–Zn oxides read 0.45 to 0.75, and no oxide of Hf or Zr could be checked. Other temperatures are nearly unchecked, and the cold values can be much lower still, as Si₃N₄'s was at 100 K.", "at_300_k_w_per_m_k": 0.789, "along_x_y_and_z_at_300_k_w_per_m_k": [0.764, 0.761, 0.841], "by_temperature_w_per_m_k": {"100 K": 0.427, "150 K": 0.569, "200 K": 0.668, "250 K": 0.739, "300 K": 0.789, "400 K": 0.851, "500 K": 0.885, "600 K": 0.906}}, "dielectric_response": {"method": "Perturbation theory in r²SCAN+rVV10 by our DFT code, on a shifted 2×2×2 mesh, with the ions' part from the harmonic modes at Γ. One soft mode can dominate that part in a cell.", "known_error": "These weren't themselves checked against measurements. In 356 oxide cells both constants were a median 2% above those of a method in VASP, whose static constant erred by about 25% against measured oxides. That one was 1.6 to 1.8 times too high for five of nine films with much La or Zr, and only 0.4 to 0.6 of the four highest measured constants, those of Nb₂O₅, SrTa₂O₆, LaLuO₃ and a bismuth borate.", "electronic_dielectric_constant": 4.07, "static_dielectric_constant": 13.7, "mean_born_charges_e": {"Ge": 3.71, "In": 3.43, "O": -2.04, "Sn": 4.03}}, "run_times": ["r²SCAN+rVV10 relaxation, perturbation theory with a field and Allen–Feldman sums in our DFT code (99 atoms): 684 s on 16 vCPUs (AMD EPYC)."]}